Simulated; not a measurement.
{"formula": "TbIrSi3", "space_group": "I4mm", "property": "optical response and colour of a metal", "method": {"name": "r²SCAN", "program": "our DFT code", "known_error": "In our tests on 21 metals, its reflectance near 633 nm missed the measured one by 4 percentage points in the median, but by 19 to 28 in copper, TiN and AuAl₂, and in an earlier test by 38 in VN."}, "notes": ["The spectrum is that of independent particles, without local fields or spin–orbit coupling. The free electrons' damping isn't calculated, but taken as 0.1 eV. The transitions between bands are smeared by 0.1 eV, and their lifetimes, which would smooth peaks and dips, are left out.", "A reflectance is a flat surface's at normal incidence, and the colour is that of its mirror reflection in daylight. They and ε are means over polarisations. The film is free-standing and has that mean ε, and the sunlight is AM1.5G. The sphere is far smaller than the wavelength, and a value for a range is a mean over photon energy.", "The 4f electrons of Tb are held in the core, so every transition from or to them is missing.", "The lowest plasmon is taken as the first energy at which ε₁ rises through zero with an ε₂ under 2, or under 5 if that zero is sharp. The strongest peak of energy loss can lie far higher. Over 8 eV ε₁ often grazes zero, so the plasmon can be many eV wide, and another zero could have counted. Its energy hasn't been tested against measurement.", "The remaining notes are on the crystal's structure and ground state.", "Tb is calculated as trivalent, with its 4f electrons held in the core, so their moment and levels are left out. Its PAW file is pslibrary's, regenerated with an added f projector that was set by agreement with VASP.", "The ground state's values with spin–orbit coupling are our DFT code's without it, plus the changes that VASP finds in r²SCAN, since our DFT code can't add it with our PAW files that hold 4f electrons in the core."], "values": {"unscreened_plasma_energy_of_free_electrons_eV": 4.21, "least_unscreened_plasma_energy_over_polarisations_eV": 4.11, "polarisation_of_plasmon_and_onset": "none, as they are those of the mean ε", "lowest_plasmon_eV": 18.62, "interband_onset_eV": null, "reflectance_percent": {"450 nm": 54, "550 nm": 53, "633 nm": 56, "650 nm": 56}, "permittivity_at_633_nm": {"ε1": 0.85, "ε2": 25}, "interband_ε2": {"0.5 eV": 26, "0.75 eV": 27, "1 eV": 34, "1.25 eV": 24, "1.5 eV": 24, "2 eV": 24, "3 eV": 18, "5 eV": 8.1}, "colour_CIELAB": {"L*": 78, "a*": 2, "b*": 0, "C*": 2}, "sunlight_absorbed_by_an_opaque_piece_percent": 44, "daylight_through_a_10_nm_film_percent": 21, "width_of_hyperbolic_range_eV": 0.0, "absorption_of_a_small_sphere_in_water_um2_per_um3": {"400 to 700 nm": 11, "700 to 1350 nm": 4.7}, "mean_interband_ε2_from_800_to_2500_nm": 27}, "structure": {"cell": {"a": 4.176, "c": 9.78}, "sites": [["Tb", "2a", 0, 0, 0], ["Ir", "2a", 0, 0, 0.3447], ["Si", "2a", 0, 0, 0.5824], ["Si", "4b", 0, 0.5, 0.2327]], "relaxed_in": "r²SCAN", "starting_structure": "a calculated one from the Materials Project"}, "ground_state": {"method": "r²SCAN", "program": "our DFT code", "energy_above_hull_meV_per_atom": 0, "magnetic_order_without_4f_moments": "none"}, "notes_on_the_results": {"notes": ["The free electrons' plasma energy is 4.21 eV (4.3 across c and 4.1 along c). The mean ε₁ first rises through zero at 0.69 eV, but with an ε₂ of 29 that is too damped to count as a plasmon. The lowest zero that is sharp, or has little loss, is the plasmon at 18.62 eV.", "Up to 8 eV, the mean ε₂ of the transitions between bands has local peaks of 35 at 1.0 eV, 33 at 1.7 eV and 10 at 5.6 eV. It is already over 1 at 0.3 eV, the lowest energy that is looked at, so no onset is given. A clear window, in which it stays under 1 just above the plasmon, is looked for only where the plasmon lies under 5 eV.", "At 633 nm, by axis, ε is −3.3 + 31i across c and 9.1 + 14i along c. Depending on the polarisation, it reflects 62% across c and 42% along c, a contrast of 20 points.", "The absorption of a small sphere of it in water has no strong, clear peak between 0.5 and 5 eV, but rises to 59 μm² per μm³ by 5 eV. The sphere's plasmon needs ε₁ near −3.5 and a small ε₂.", "From 2.65 eV to 3.96 eV, ε₁ is negative for one polarisation and positive for another, and that is the widest of several such stretches. But to count as hyperbolic it has to be larger in size than ε₂ in both, and no such range is 0.05 eV wide. Within that stretch it comes nearest at 3.12 eV, where ε is −3.6 + 16i across c and 5.4 + 18i along c."]}, "run_times": {"this_property": ["Our DFT code, r²SCAN single point with independent-particle optics (5 atoms, 864 k-points, 36 empty bands): 2.4 min on 4 vCPUs (AMD EPYC)."]}}